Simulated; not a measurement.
{"formula": "Ba4Al3Si", "space_group": "Pmm2", "property": "Bader charges", "method": {"name": "r²SCAN, with Bader's analysis of the density", "program": "our DFT code", "known_error": "In our tests on over 100 crystals, our DFT code's and VASP's mean charges of an element differed by 0.01 e in the median, and by about 0.3 e at most, in perchlorates, where our DFT code's match a calculation with all the electrons."}, "notes": ["Sites are numbered by element in the order of the structure's list, and are given only where an element's atoms differ by 0.05 e or more.", "A Bader charge is not an oxidation state: in a salt it's usually smaller, and in an alloy it also counts how the atoms share the space.", "Our own script averages the atoms' charges, and gives any maximum of the density on a bond between two like atoms of a non-metal or metalloid to those atoms.", "Electrons between the atoms, as in an electride, count as an atom's unless the density has a maximum there."], "caution": "The crystal's structure or ground state is in some doubt; see the notes after the results.", "values": {"mean_charges_e": {"Ba": 1.11, "Al": -0.79, "Si": -2.06}, "charges_of_unlike_sites_e": {"Ba1": 1.14, "Ba2": 1.1, "Ba3": 1.08, "Ba4": 1.11, "Al1": -1.08, "Al2": -0.22, "Al3": -1.08}, "mean_basin_volumes_Å3": {"Ba": 34.0, "Al": 38.1, "Si": 43.1}}, "structure": {"cell": {"a": 4.501, "b": 5.03, "c": 12.959}, "sites": [["Ba", "1a", 0, 0, 0], ["Ba", "1b", 0, 0.5, 0.4927], ["Ba", "1c", 0.5, 0, 0.2679], ["Ba", "1d", 0.5, 0.5, 0.791], ["Al", "1a", 0, 0, 0.6974], ["Al", "1b", 0, 0.5, 0.1871], ["Al", "1c", 0.5, 0, 0.5855], ["Si", "1d", 0.5, 0.5, 0.0762]], "relaxed_in": "r²SCAN", "starting_structure": "a calculated one from the Alexandria database"}, "ground_state": {"method": "r²SCAN", "program": "our DFT code", "energy_above_hull_meV_per_atom": 68, "magnetic_order": "antiferromagnetic"}, "notes_on_the_results": {"notes": ["The remaining notes are on the crystal's structure and ground state.", "Only some starts reach its moments, and DFT often gives such a metal moments that the real one lacks, so this one's may not be real."]}, "run_times": {"this_property": ["Our DFT code, r²SCAN single point with Bader charges, 2 runs (16 atoms, 162 k-points, spin-polarised): 1.7 to 4.1 min each on 16 vCPUs (AMD EPYC)."]}}